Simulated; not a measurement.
{"material": "amorphous Be₂Ta₂O₇ on 4H-SiC", "family": "amorphous insulators on GaN and silicon carbide", "design": {"channel": "4H-SiC", "host": "Be", "guest": "Ta", "share": 0.5, "nitrogen": 0}, "what": "one periodic stack of amorphous Be₂Ta₂O₇ and 4H-SiC(0001), with two interfaces", "formula": "Be20Ta20C120H24O82Si120", "method": "Quenched from the melt with the learned potential PET-MAD, and partly relaxed in r²SCAN with the channel's inner planes held. The barriers use this stack's line-up, HSE06 edges for the channel, and dielectric-dependent PBE0 edges for the vibrating glass. The channel is two mirrored halves, whose backs are capped with hydrogen and face each other across a gap.", "check_against_measurements": {"summary": "Barriers for holes were compared with 18 photoemission values from three groups, mostly of simple oxides on GaN. A change of insulator within one group's values was 0.63 eV off, against 1.03 eV for predicting no change, but among the metal oxides alone it was hardly better than predicting no change. Barriers for electrons failed the same check (1.6 eV off, no better than no change), and oxynitrides, the interface's own dipole and the other properties are unchecked.", "properties": {"barrier for holes": {"bar": "missed, with an error in a change of 0.63 eV, where 0.5 was allowed and predicting no change gives 1.03", "least_change_taken_as_resolved": "0.65 eV"}}, "failed": {"barrier for electrons": "an error in a change of 1.63 eV, against a bar of 0.50 and 1.60 for predicting no change"}}, "known_limit": "Against 12 measured cases on GaN and SiC, ten of this method's conduction edges were within about 0.8 eV, as often high as low. MgO's was about 3 eV too low, and that of an oxide of Al and Ti 1.5 eV too high. So a change in the barrier for electrons between insulators was no better than predicting none.", "caveats": ["By our own rule, a cell is partly crystallised if its cations' strongest Bragg peak is over half a perfect crystal's. Glassy ones have 0.15 to 0.4 of it, and some lie between.", "The hybrid's gaps of these glasses can miss those of real films by about 2 eV either way. Silica's is 9.9 eV against a measured 8.9 (Afanas'ev and Stesmans, 2000), and MgO's barriers on GaN are 2.3 eV for holes and 0.1 for electrons, against a measured 1.2 and 2.8 (Supardan and colleagues, 2019)."], "quench_ps": 14.1, "partly_crystallised": false, "strongest_bragg_peak_of_the_cations": 0.19, "barriers_ev": {"electrons": 0.138, "holes": 2.924}, "r2scan_gap_at_one_k_point_ev": 2.045, "largest_force_left_ev_angstrom": 0.073, "structure_from_learned_potential": {"lattice_angstrom": [[9.228, 5.328, 0.0], [-9.228, 5.328, 0.0], [0.0, 0.0, 45.382]], "sites_fractional": [["Si", 0.0029, 0.5047, 0.6035], ["Si", 0.1671, 0.8356, 0.6035], ["Si", 0.9983, 0.9993, 0.6034], ["Si", 0.1665, 0.3344, 0.6032], ["Si", 0.3343, 0.6709, 0.6018], ["Si", 0.3354, 0.1676, 0.6058], ["Si", 0.4995, 0.5041, 0.6038], ["Si", 0.6688, 0.8364, 0.6027], ["Si", 0.5, 0.006, 0.6054], ["Si", 0.6668, 0.3362, 0.6053], ["Si", 0.8348, 0.6688, 0.604], ["Si", 0.8339, 0.1677, 0.6056], ["C", 0.1681, 0.6699, 0.5891], ["C", 0.3328, 0.0014, 0.59], ["C", 0.167, 0.167, 0.591], ["C", 0.3323, 0.5015, 0.5895], ["C", 0.5027, 0.8386, 0.5901], ["C", 0.5, 0.3367, 0.5907], ["C", 0.6682, 0.6686, 0.5898], ["C", 0.834, 0.0024, 0.5897], ["C", 0.6687, 0.1703, 0.5909], ["C", 0.8342, 0.5023, 0.5904], ["C", 0.0, 0.8344, 0.5895], ["C", 0.0, 0.3352, 0.5907], ["Si", 0.1669, 0.6674, 0.548], ["Si", 0.3334, 0.0004, 0.5488], ["Si", 0.167, 0.1664, 0.5489], ["Si", 0.333, 0.4998, 0.5482], ["Si", 0.5007, 0.835, 0.5485], ["Si", 0.5, 0.3337, 0.5491], ["Si", 0.6671, 0.6667, 0.5484], ["Si", 0.8332, 0.0005, 0.5484], ["Si", 0.6669, 0.1673, 0.5493], ["Si", 0.833, 0.5001, 0.5488], ["Si", 1.0, 0.8335, 0.5483], ["Si", 0.9995, 0.3334, 0.5488], ["C", 0.1667, 0.5, 0.5346], ["C", 0.3333, 0.8333, 0.5346], ["C", 0.1667, 1.0, 0.5346], ["C", 0.3333, 0.3333, 0.5346], ["C", 0.5, 0.6667, 0.5346], ["C", 0.5, 0.1667, 0.5346], ["C", 0.6667, 0.5, 0.5346], ["C", 0.8333, 0.8333, 0.5346], ["C", 0.6667, 1.0, 0.5346], ["C", 0.8333, 0.3333, 0.5346], ["C", 0.0, 0.6667, 0.5346], ["C", 0.0, 0.1667, 0.5346], ["Si", 0.1667, 0.5, 0.4929], ["Si", 0.3333, 0.8333, 0.4929], ["Si", 0.1667, 1.0, 0.4929], ["Si", 0.3333, 0.3333, 0.4929], ["Si", 0.5, 0.6667, 0.4929], ["Si", 0.5, 0.1667, 0.4929], ["Si", 0.6667, 0.5, 0.4929], ["Si", 0.8333, 0.8333, 0.4929], ["Si", 0.6667, 1.0, 0.4929], ["Si", 0.8333, 0.3333, 0.4929], ["Si", 0.0, 0.6667, 0.4929], ["Si", 0.0, 0.1667, 0.4929], ["C", 0.1667, 0.6667, 0.479], ["C", 0.3333, 0.0, 0.479], ["C", 0.1667, 0.1667, 0.479], ["C", 0.3333, 0.5, 0.479], ["C", 0.5, 0.8333, 0.479], ["C", 0.5, 0.3333, 0.479], ["C", 0.6667, 0.6667, 0.479], ["C", 0.8333, 0.0, 0.479], ["C", 0.6667, 0.1667, 0.479], ["C", 0.8333, 0.5, 0.479], ["C", 0.0, 0.8333, 0.479], ["C", 0.0, 0.3333, 0.479], ["Si", 0.1667, 0.6667, 0.4374], ["Si", 0.3333, 0.0, 0.4374], ["Si", 0.1667, 0.1667, 0.4374], ["Si", 0.3333, 0.5, 0.4374], ["Si", 0.5, 0.8333, 0.4374], ["Si", 0.5, 0.3333, 0.4374], ["Si", 0.6667, 0.6667, 0.4374], ["Si", 0.8333, 0.0, 0.4374], ["Si", 0.6667, 0.1667, 0.4374], ["Si", 0.8333, 0.5, 0.4374], ["Si", 0.0, 0.8333, 0.4374], ["Si", 0.0, 0.3333, 0.4374], ["C", 1.0, 0.5, 0.4237], ["C", 0.1667, 0.8333, 0.4237], ["C", 0.0, 0.0, 0.4237], ["C", 0.1667, 0.3333, 0.4237], ["C", 0.3333, 0.6667, 0.4237], ["C", 0.3333, 0.1667, 0.4237], ["C", 0.5, 0.5, 0.4237], ["C", 0.6667, 0.8333, 0.4237], ["C", 0.5, 1.0, 0.4237], ["C", 0.6667, 0.3333, 0.4237], ["C", 0.8333, 0.6667, 0.4237], ["C", 0.8333, 0.1667, 0.4237], ["Si", 1.0, 0.5, 0.3819], ["Si", 0.1667, 0.8333, 0.3819], ["Si", 0.0, 0.0, 0.3819], ["Si", 0.1667, 0.3333, 0.3819], ["Si", 0.3333, 0.6667, 0.3819], ["Si", 0.3333, 0.1667, 0.3819], ["Si", 0.5, 0.5, 0.3819], ["Si", 0.6667, 0.8333, 0.3819], ["Si", 0.5, 1.0, 0.3819], ["Si", 0.6667, 0.3333, 0.3819], ["Si", 0.8333, 0.6667, 0.3819], ["Si", 0.8333, 0.1667, 0.3819], ["C", 0.1667, 0.6667, 0.368], ["C", 0.3333, 0.0, 0.368], ["C", 0.1667, 0.1667, 0.368], ["C", 0.3333, 0.5, 0.368], ["C", 0.5, 0.8333, 0.368], ["C", 0.5, 0.3333, 0.368], ["C", 0.6667, 0.6667, 0.368], ["C", 0.8333, 0.0, 0.368], ["C", 0.6667, 0.1667, 0.368], ["C", 0.8333, 0.5, 0.368], ["C", 0.0, 0.8333, 0.368], ["C", 0.0, 0.3333, 0.368], ["H", 0.1667, 0.6667, 0.3445], ["H", 0.3333, 0.0, 0.3445], ["H", 0.1667, 0.1667, 0.3445], ["H", 0.3333, 0.5, 0.3445], ["H", 0.5, 0.8333, 0.3445], ["H", 0.5, 0.3333, 0.3445], ["H", 0.6667, 0.6667, 0.3445], ["H", 0.8333, 0.0, 0.3445], ["H", 0.6667, 0.1667, 0.3445], ["H", 0.8333, 0.5, 0.3445], ["H", 0.0, 0.8333, 0.3445], ["H", 0.0, 0.3333, 0.3445], ["Si", 0.9975, 0.5006, 0.0008], ["Si", 0.1652, 0.8396, 0.0013], ["Si", 0.0005, 0.0015, 0.9998], ["Si", 0.1602, 0.3316, 0.0004], ["Si", 0.33, 0.6703, 0.0006], ["Si", 0.335, 0.1736, 0.0007], ["Si", 0.4989, 0.5014, 0.9994], ["Si", 0.6607, 0.837, 0.9984], ["Si", 0.4973, 0.001, 0.001], ["Si", 0.664, 0.3372, 0.9995], ["Si", 0.8342, 0.6707, 0.9988], ["Si", 0.8346, 0.173, 0.9996], ["C", 0.1635, 0.67, 0.0136], ["C", 0.3332, 0.0046, 0.0148], ["C", 0.1668, 0.1694, 0.0142], ["C", 0.3303, 0.5013, 0.0125], ["C", 0.4974, 0.8354, 0.0144], ["C", 0.4999, 0.3376, 0.0145], ["C", 0.6652, 0.6711, 0.0122], ["C", 0.8307, 0.0019, 0.0123], ["C", 0.665, 0.169, 0.0128], ["C", 0.8314, 0.502, 0.0135], ["C", 0.9986, 0.8357, 0.0143], ["C", 0.9985, 0.336, 0.0151], ["Si", 0.166, 0.6672, 0.0555], ["Si", 0.3334, 0.0009, 0.0559], ["Si", 0.1668, 0.1671, 0.0555], ["Si", 0.3329, 0.5, 0.055], ["Si", 0.5, 0.8338, 0.0557], ["Si", 0.5001, 0.3342, 0.0556], ["Si", 0.6665, 0.6678, 0.0546], ["Si", 0.8326, 0.0, 0.0547], ["Si", 0.6665, 0.1673, 0.0551], ["Si", 0.8328, 0.5002, 0.0552], ["Si", 0.9996, 0.8337, 0.0555], ["Si", 0.9996, 0.3335, 0.0559], ["C", 0.1667, 0.5, 0.0692], ["C", 0.3333, 0.8333, 0.0692], ["C", 0.1667, 1.0, 0.0692], ["C", 0.3333, 0.3333, 0.0692], ["C", 0.5, 0.6667, 0.0692], ["C", 0.5, 0.1667, 0.0692], ["C", 0.6667, 0.5, 0.0692], ["C", 0.8333, 0.8333, 0.0692], ["C", 0.6667, 1.0, 0.0692], ["C", 0.8333, 0.3333, 0.0692], ["C", 0.0, 0.6667, 0.0692], ["C", 0.0, 0.1667, 0.0692], ["Si", 0.1667, 0.5, 0.111], ["Si", 0.3333, 0.8333, 0.111], ["Si", 0.1667, 1.0, 0.111], ["Si", 0.3333, 0.3333, 0.111], ["Si", 0.5, 0.6667, 0.111], ["Si", 0.5, 0.1667, 0.111], ["Si", 0.6667, 0.5, 0.111], ["Si", 0.8333, 0.8333, 0.111], ["Si", 0.6667, 1.0, 0.111], ["Si", 0.8333, 0.3333, 0.111], ["Si", 0.0, 0.6667, 0.111], ["Si", 0.0, 0.1667, 0.111], ["C", 0.1667, 0.6667, 0.1249], ["C", 0.3333, 0.0, 0.1249], ["C", 0.1667, 0.1667, 0.1249], ["C", 0.3333, 0.5, 0.1249], ["C", 0.5, 0.8333, 0.1249], ["C", 0.5, 0.3333, 0.1249], ["C", 0.6667, 0.6667, 0.1249], ["C", 0.8333, 0.0, 0.1249], ["C", 0.6667, 0.1667, 0.1249], ["C", 0.8333, 0.5, 0.1249], ["C", 0.0, 0.8333, 0.1249], ["C", 0.0, 0.3333, 0.1249], ["Si", 0.1667, 0.6667, 0.1665], ["Si", 0.3333, 0.0, 0.1665], ["Si", 0.1667, 0.1667, 0.1665], ["Si", 0.3333, 0.5, 0.1665], ["Si", 0.5, 0.8333, 0.1665], ["Si", 0.5, 0.3333, 0.1665], ["Si", 0.6667, 0.6667, 0.1665], ["Si", 0.8333, 0.0, 0.1665], ["Si", 0.6667, 0.1667, 0.1665], ["Si", 0.8333, 0.5, 0.1665], ["Si", 0.0, 0.8333, 0.1665], ["Si", 0.0, 0.3333, 0.1665], ["C", 1.0, 0.5, 0.1802], ["C", 0.1667, 0.8333, 0.1802], ["C", 0.0, 0.0, 0.1802], ["C", 0.1667, 0.3333, 0.1802], ["C", 0.3333, 0.6667, 0.1802], ["C", 0.3333, 0.1667, 0.1802], ["C", 0.5, 0.5, 0.1802], ["C", 0.6667, 0.8333, 0.1802], ["C", 0.5, 1.0, 0.1802], ["C", 0.6667, 0.3333, 0.1802], ["C", 0.8333, 0.6667, 0.1802], ["C", 0.8333, 0.1667, 0.1802], ["Si", 1.0, 0.5, 0.2219], ["Si", 0.1667, 0.8333, 0.2219], ["Si", 0.0, 0.0, 0.2219], ["Si", 0.1667, 0.3333, 0.2219], ["Si", 0.3333, 0.6667, 0.2219], ["Si", 0.3333, 0.1667, 0.2219], ["Si", 0.5, 0.5, 0.2219], ["Si", 0.6667, 0.8333, 0.2219], ["Si", 0.5, 1.0, 0.2219], ["Si", 0.6667, 0.3333, 0.2219], ["Si", 0.8333, 0.6667, 0.2219], ["Si", 0.8333, 0.1667, 0.2219], ["C", 0.1667, 0.6667, 0.2358], ["C", 0.3333, 0.0, 0.2358], ["C", 0.1667, 0.1667, 0.2358], ["C", 0.3333, 0.5, 0.2358], ["C", 0.5, 0.8333, 0.2358], ["C", 0.5, 0.3333, 0.2358], ["C", 0.6667, 0.6667, 0.2358], ["C", 0.8333, 0.0, 0.2358], ["C", 0.6667, 0.1667, 0.2358], ["C", 0.8333, 0.5, 0.2358], ["C", 0.0, 0.8333, 0.2358], ["C", 0.0, 0.3333, 0.2358], ["H", 0.1667, 0.6667, 0.2594], ["H", 0.3333, 0.0, 0.2594], ["H", 0.1667, 0.1667, 0.2594], ["H", 0.3333, 0.5, 0.2594], ["H", 0.5, 0.8333, 0.2594], ["H", 0.5, 0.3333, 0.2594], ["H", 0.6667, 0.6667, 0.2594], ["H", 0.8333, 0.0, 0.2594], ["H", 0.6667, 0.1667, 0.2594], ["H", 0.8333, 0.5, 0.2594], ["H", 0.0, 0.8333, 0.2594], ["H", 0.0, 0.3333, 0.2594], ["O", 0.1497, 0.8178, 0.6395], ["O", 0.5237, 0.5553, 0.7322], ["O", 0.2547, 0.7878, 0.9158], ["O", 0.165, 0.6867, 0.6937], ["O", 0.0013, 0.4911, 0.9646], ["O", 0.4091, 0.2533, 0.7362], ["Be", 0.2259, 0.6062, 0.8284], ["O", 0.5316, 0.3582, 0.84], ["O", 0.5609, 0.9768, 0.9076], ["O", 0.0133, 0.0107, 0.9645], ["Be", 0.1401, 0.8049, 0.935], ["O", 0.4502, 0.6773, 0.9108], ["Ta", 0.5589, 0.5396, 0.8308], ["O", 0.1636, 0.4675, 0.8092], ["O", 0.1881, 0.2036, 0.6991], ["Be", 0.6442, 0.3177, 0.7657], ["Be", 0.8177, 0.1205, 0.6723], ["O", 0.4953, 0.0207, 0.6405], ["Be", 0.0659, 0.1523, 0.9502], ["Ta", 0.0081, 0.9688, 0.7754], ["Ta", 0.6404, 0.1555, 0.8893], ["O", 0.3431, 0.5299, 0.689], ["O", 0.9829, 0.6743, 0.8549], ["O", 0.8588, 0.484, 0.6843], ["O", 0.0759, 0.7944, 0.7739], ["O", 0.0179, 0.5278, 0.639], ["O", 0.1688, 0.3332, 0.6397], ["O", 0.7435, 0.1765, 0.6941], ["O", 0.0503, 0.0036, 0.8701], ["Be", 0.2445, 0.1638, 0.7257], ["O", 0.0079, 0.7551, 0.9154], ["O", 0.1898, 0.8731, 0.9651], ["O", 0.4951, 0.5324, 0.6393], ["O", 0.4017, 0.3917, 0.9081], ["O", 0.6459, 0.2546, 0.7956], ["O", 0.4731, 0.1298, 0.6914], ["Ta", 0.4718, 0.8188, 0.937], ["Be", 0.1211, 0.0, 0.8403], ["Be", 0.9169, 0.762, 0.8375], ["O", 0.753, 0.6686, 0.8343], ["O", 0.3491, 0.1655, 0.9644], ["O", 0.8403, 0.9992, 0.6905], ["Be", 0.4486, 0.1208, 0.6564], ["O", 0.4707, 0.9888, 0.9641], ["Ta", 0.0628, 0.3177, 0.7834], ["O", 0.7124, 0.5465, 0.9166], ["O", 0.4837, 0.5635, 0.7954], ["O", 0.2268, 0.6606, 0.7518], ["Be", 0.3414, 0.0193, 0.9604], ["Ta", 0.4625, 0.1675, 0.8206], ["O", 0.1831, 0.0549, 0.7522], ["Be", 0.2549, 0.7352, 0.7217], ["Ta", 0.54, 0.0029, 0.7092], ["Ta", 0.097, 0.6633, 0.8882], ["O", 0.8222, 0.3626, 0.8479], ["O", 0.9671, 0.7971, 0.6886], ["Be", 0.8571, 0.6665, 0.9313], ["O", 0.0642, 0.1483, 0.7973], ["Be", 0.894, 0.5222, 0.8392], ["O", 0.5582, 0.1136, 0.8502], ["O", 0.6621, 0.6952, 0.6858], ["Be", 0.5278, 0.2731, 0.7109], ["Ta", 0.3214, 0.4935, 0.8913], ["O", 0.6616, 0.2731, 0.7342], ["Be", 0.344, 0.1378, 0.766], ["Ta", 0.2633, 0.818, 0.7755], ["Ta", 0.8618, 0.6162, 0.7709], ["Ta", 0.1804, 0.3511, 0.6803], ["Ta", 0.8602, 0.3596, 0.7168], ["O", 0.9519, 0.3324, 0.7507], ["O", 0.8502, 0.13, 0.8614], ["O", 0.0037, 0.8972, 0.8185], ["O", 0.2359, 0.3713, 0.7575], ["O", 0.8485, 0.6792, 0.964], ["O", 0.5949, 0.4173, 0.6928], ["O", 0.5012, 0.487, 0.9636], ["O", 0.3486, 0.6792, 0.6378], ["O", 0.2781, 0.7502, 0.8116], ["O", 0.8494, 0.1978, 0.9641], ["Be", 0.7015, 0.4222, 0.6691], ["O", 0.8431, 0.678, 0.6406], ["O", 0.9026, 0.546, 0.738], ["O", 0.3344, 0.687, 0.9648], ["O", 0.9235, 0.0314, 0.7484], ["O", 0.2098, 0.6055, 0.8638], ["O", 0.0192, 0.3503, 0.6943], ["O", 0.8445, 0.1601, 0.6406], ["O", 0.6538, 0.3444, 0.9636], ["O", 0.5417, 0.2333, 0.9078], ["O", 0.978, 0.5002, 0.907], ["O", 0.6701, 0.8271, 0.6395], ["Ta", 0.4325, 0.4323, 0.7625], ["O", 0.1304, 0.3063, 0.9646], ["Be", 0.8637, 0.2473, 0.8402], ["O", 0.3465, 0.1643, 0.6409], ["Ta", 0.4876, 0.6795, 0.6637], ["O", 0.8872, 0.2566, 0.807], ["O", 0.8332, 0.7766, 0.7696], ["O", 0.0094, 0.168, 0.9194], ["O", 0.6593, 0.4727, 0.7699], ["O", 0.3951, 0.2652, 0.7901], ["Ta", 0.9798, 0.3499, 0.9359], ["Be", 0.5994, 0.5515, 0.7042], ["Be", 0.8066, 0.0032, 0.726], ["O", 0.8151, 0.2496, 0.9101], ["O", 0.4556, 0.5811, 0.8572], ["O", 0.5006, 0.8438, 0.6862], ["O", 0.1728, 0.4516, 0.9179], ["O", 0.3842, 0.0301, 0.784], ["O", 0.2814, 0.068, 0.8374], ["Be", 0.7986, 0.3407, 0.8093], ["O", 0.1785, 0.322, 0.8663], ["O", 0.3632, 0.9016, 0.7323], ["Ta", 0.0196, 0.1526, 0.8787], ["O", 0.627, 0.8418, 0.962], ["Ta", 0.0292, 0.6699, 0.6672], ["Ta", 0.8485, 0.8468, 0.668], ["Ta", 0.5568, 0.3951, 0.9334], ["O", 0.8896, 0.5223, 0.8046], ["O", 0.6625, 0.9876, 0.7359], ["O", 0.6624, 0.3401, 0.6407], ["O", 0.9772, 0.9776, 0.6393]]}, "structure_after_r2scan": {"lattice_angstrom": [[9.228, 5.328, 0.0], [-9.228, 5.328, 0.0], [0.0, 0.0, 45.382]], "sites_fractional": [["Si", 0.0024, 0.501, 0.6031], ["Si", 0.1669, 0.8322, 0.6033], ["Si", 0.9977, 0.9959, 0.6033], ["Si", 0.1663, 0.3309, 0.6032], ["Si", 0.3345, 0.6676, 0.6017], ["Si", 0.3354, 0.1642, 0.6057], ["Si", 0.4996, 0.4999, 0.603], ["Si", 0.6683, 0.8325, 0.6025], ["Si", 0.4997, 0.0023, 0.6051], ["Si", 0.6674, 0.3332, 0.6051], ["Si", 0.8346, 0.665, 0.6034], ["Si", 0.8334, 0.1641, 0.6053], ["C", 0.1683, 0.667, 0.5893], ["C", 0.3325, 0.9983, 0.59], ["C", 0.1668, 0.164, 0.5913], ["C", 0.332, 0.4982, 0.5895], ["C", 0.5025, 0.8355, 0.5902], ["C", 0.5, 0.3331, 0.5908], ["C", 0.6681, 0.6655, 0.5897], ["C", 0.8334, 0.9991, 0.5898], ["C", 0.6683, 0.1671, 0.5909], ["C", 0.8343, 0.4993, 0.5902], ["C", 0.0002, 0.8318, 0.5896], ["C", 0.0, 0.3322, 0.5908], ["Si", 0.167, 0.667, 0.548], ["Si", 0.3331, 0.9998, 0.5487], ["Si", 0.1669, 0.1658, 0.5489], ["Si", 0.3327, 0.4992, 0.5481], ["Si", 0.5008, 0.8346, 0.5484], ["Si", 0.4998, 0.3329, 0.549], ["Si", 0.6672, 0.6662, 0.5482], ["Si", 0.833, 0.9998, 0.5483], ["Si", 0.6669, 0.1667, 0.5492], ["Si", 0.8331, 0.4996, 0.5486], ["Si", 0.0001, 0.833, 0.5482], ["Si", 0.9995, 0.3329, 0.5487], ["C", 0.1667, 0.5, 0.5346], ["C", 0.3333, 0.8333, 0.5346], ["C", 0.1667, 1.0, 0.5346], ["C", 0.3333, 0.3333, 0.5346], ["C", 0.5, 0.6667, 0.5346], ["C", 0.5, 0.1667, 0.5346], ["C", 0.6667, 0.5, 0.5346], ["C", 0.8333, 0.8333, 0.5346], ["C", 0.6667, 1.0, 0.5346], ["C", 0.8333, 0.3333, 0.5346], ["C", 0.0, 0.6667, 0.5346], ["C", 0.0, 0.1667, 0.5346], ["Si", 0.1667, 0.5, 0.4929], ["Si", 0.3333, 0.8333, 0.4929], ["Si", 0.1667, 1.0, 0.4929], ["Si", 0.3333, 0.3333, 0.4929], ["Si", 0.5, 0.6667, 0.4929], ["Si", 0.5, 0.1667, 0.4929], ["Si", 0.6667, 0.5, 0.4929], ["Si", 0.8333, 0.8333, 0.4929], ["Si", 0.6667, 1.0, 0.4929], ["Si", 0.8333, 0.3333, 0.4929], ["Si", 0.0, 0.6667, 0.4929], ["Si", 0.0, 0.1667, 0.4929], ["C", 0.1667, 0.6667, 0.479], ["C", 0.3333, 0.0, 0.479], ["C", 0.1667, 0.1667, 0.479], ["C", 0.3333, 0.5, 0.479], ["C", 0.5, 0.8333, 0.479], ["C", 0.5, 0.3333, 0.479], ["C", 0.6667, 0.6667, 0.479], ["C", 0.8333, 0.0, 0.479], ["C", 0.6667, 0.1667, 0.479], ["C", 0.8333, 0.5, 0.479], ["C", 0.0, 0.8333, 0.479], ["C", 0.0, 0.3333, 0.479], ["Si", 0.1667, 0.6667, 0.4374], ["Si", 0.3333, 0.0, 0.4374], ["Si", 0.1667, 0.1667, 0.4374], ["Si", 0.3333, 0.5, 0.4374], ["Si", 0.5, 0.8333, 0.4374], ["Si", 0.5, 0.3333, 0.4374], ["Si", 0.6667, 0.6667, 0.4374], ["Si", 0.8333, 0.0, 0.4374], ["Si", 0.6667, 0.1667, 0.4374], ["Si", 0.8333, 0.5, 0.4374], ["Si", 0.0, 0.8333, 0.4374], ["Si", 0.0, 0.3333, 0.4374], ["C", 1.0, 0.5, 0.4237], ["C", 0.1667, 0.8333, 0.4237], ["C", 0.0, 0.0, 0.4237], ["C", 0.1667, 0.3333, 0.4237], ["C", 0.3333, 0.6667, 0.4237], ["C", 0.3333, 0.1667, 0.4237], ["C", 0.5, 0.5, 0.4237], ["C", 0.6667, 0.8333, 0.4237], ["C", 0.5, 1.0, 0.4237], ["C", 0.6667, 0.3333, 0.4237], ["C", 0.8333, 0.6667, 0.4237], ["C", 0.8333, 0.1667, 0.4237], ["Si", 1.0, 0.5, 0.3819], ["Si", 0.1667, 0.8333, 0.3819], ["Si", 0.0, 0.0, 0.3819], ["Si", 0.1667, 0.3333, 0.3819], ["Si", 0.3333, 0.6667, 0.3819], ["Si", 0.3333, 0.1667, 0.3819], ["Si", 0.5, 0.5, 0.3819], ["Si", 0.6667, 0.8333, 0.3819], ["Si", 0.5, 1.0, 0.3819], ["Si", 0.6667, 0.3333, 0.3819], ["Si", 0.8333, 0.6667, 0.3819], ["Si", 0.8333, 0.1667, 0.3819], ["C", 0.1667, 0.6667, 0.368], ["C", 0.3333, 0.0, 0.368], ["C", 0.1667, 0.1667, 0.368], ["C", 0.3333, 0.5, 0.368], ["C", 0.5, 0.8333, 0.368], ["C", 0.5, 0.3333, 0.368], ["C", 0.6667, 0.6667, 0.368], ["C", 0.8333, 0.0, 0.368], ["C", 0.6667, 0.1667, 0.368], ["C", 0.8333, 0.5, 0.368], ["C", 0.0, 0.8333, 0.368], ["C", 0.0, 0.3333, 0.368], ["H", 0.1667, 0.6667, 0.3445], ["H", 0.3333, 0.0, 0.3445], ["H", 0.1667, 0.1667, 0.3445], ["H", 0.3333, 0.5, 0.3445], ["H", 0.5, 0.8333, 0.3445], ["H", 0.5, 0.3333, 0.3445], ["H", 0.6667, 0.6667, 0.3445], ["H", 0.8333, 0.0, 0.3445], ["H", 0.6667, 0.1667, 0.3445], ["H", 0.8333, 0.5, 0.3445], ["H", 0.0, 0.8333, 0.3445], ["H", 0.0, 0.3333, 0.3445], ["Si", 0.9979, 0.498, 0.0009], ["Si", 0.1651, 0.8365, 0.0012], ["Si", 0.0005, 0.9986, 0.0001], ["Si", 0.1607, 0.3293, 0.0008], ["Si", 0.3306, 0.6676, 0.0006], ["Si", 0.3358, 0.1712, 0.0005], ["Si", 0.4997, 0.4987, 0.9993], ["Si", 0.6617, 0.8342, 0.9986], ["Si", 0.4982, 0.9982, 0.0009], ["Si", 0.665, 0.3347, 0.9998], ["Si", 0.8351, 0.6684, 0.9989], ["Si", 0.8349, 0.17, 1.0], ["C", 0.1642, 0.6677, 0.0135], ["C", 0.3335, 0.002, 0.0145], ["C", 0.1675, 0.1671, 0.0142], ["C", 0.3312, 0.4991, 0.0124], ["C", 0.4981, 0.833, 0.0144], ["C", 0.5004, 0.3352, 0.0145], ["C", 0.6659, 0.6687, 0.0121], ["C", 0.8311, 0.9995, 0.0125], ["C", 0.6653, 0.1666, 0.0129], ["C", 0.8322, 0.5, 0.0135], ["C", 0.9989, 0.8332, 0.0143], ["C", 0.999, 0.3341, 0.0152], ["Si", 0.1659, 0.6668, 0.0555], ["Si", 0.3334, 0.0006, 0.0558], ["Si", 0.1671, 0.1668, 0.0556], ["Si", 0.3329, 0.4995, 0.055], ["Si", 0.5, 0.8333, 0.0557], ["Si", 0.5, 0.3337, 0.0556], ["Si", 0.6666, 0.6673, 0.0546], ["Si", 0.8325, 0.9995, 0.0548], ["Si", 0.6664, 0.1666, 0.0552], ["Si", 0.8329, 0.4999, 0.0552], ["Si", 0.9997, 0.8332, 0.0556], ["Si", 0.9996, 0.3332, 0.056], ["C", 0.1667, 0.5, 0.0692], ["C", 0.3333, 0.8333, 0.0692], ["C", 0.1667, 1.0, 0.0692], ["C", 0.3333, 0.3333, 0.0692], ["C", 0.5, 0.6667, 0.0692], ["C", 0.5, 0.1667, 0.0692], ["C", 0.6667, 0.5, 0.0692], ["C", 0.8333, 0.8333, 0.0692], ["C", 0.6667, 1.0, 0.0692], ["C", 0.8333, 0.3333, 0.0692], ["C", 0.0, 0.6667, 0.0692], ["C", 0.0, 0.1667, 0.0692], ["Si", 0.1667, 0.5, 0.111], ["Si", 0.3333, 0.8333, 0.111], ["Si", 0.1667, 1.0, 0.111], ["Si", 0.3333, 0.3333, 0.111], ["Si", 0.5, 0.6667, 0.111], ["Si", 0.5, 0.1667, 0.111], ["Si", 0.6667, 0.5, 0.111], ["Si", 0.8333, 0.8333, 0.111], ["Si", 0.6667, 1.0, 0.111], ["Si", 0.8333, 0.3333, 0.111], ["Si", 0.0, 0.6667, 0.111], ["Si", 0.0, 0.1667, 0.111], ["C", 0.1667, 0.6667, 0.1249], ["C", 0.3333, 0.0, 0.1249], ["C", 0.1667, 0.1667, 0.1249], ["C", 0.3333, 0.5, 0.1249], ["C", 0.5, 0.8333, 0.1249], ["C", 0.5, 0.3333, 0.1249], ["C", 0.6667, 0.6667, 0.1249], ["C", 0.8333, 0.0, 0.1249], ["C", 0.6667, 0.1667, 0.1249], ["C", 0.8333, 0.5, 0.1249], ["C", 0.0, 0.8333, 0.1249], ["C", 0.0, 0.3333, 0.1249], ["Si", 0.1667, 0.6667, 0.1665], ["Si", 0.3333, 0.0, 0.1665], ["Si", 0.1667, 0.1667, 0.1665], ["Si", 0.3333, 0.5, 0.1665], ["Si", 0.5, 0.8333, 0.1665], ["Si", 0.5, 0.3333, 0.1665], ["Si", 0.6667, 0.6667, 0.1665], ["Si", 0.8333, 0.0, 0.1665], ["Si", 0.6667, 0.1667, 0.1665], ["Si", 0.8333, 0.5, 0.1665], ["Si", 0.0, 0.8333, 0.1665], ["Si", 0.0, 0.3333, 0.1665], ["C", 1.0, 0.5, 0.1802], ["C", 0.1667, 0.8333, 0.1802], ["C", 0.0, 0.0, 0.1802], ["C", 0.1667, 0.3333, 0.1802], ["C", 0.3333, 0.6667, 0.1802], ["C", 0.3333, 0.1667, 0.1802], ["C", 0.5, 0.5, 0.1802], ["C", 0.6667, 0.8333, 0.1802], ["C", 0.5, 1.0, 0.1802], ["C", 0.6667, 0.3333, 0.1802], ["C", 0.8333, 0.6667, 0.1802], ["C", 0.8333, 0.1667, 0.1802], ["Si", 1.0, 0.5, 0.2219], ["Si", 0.1667, 0.8333, 0.2219], ["Si", 0.0, 0.0, 0.2219], ["Si", 0.1667, 0.3333, 0.2219], ["Si", 0.3333, 0.6667, 0.2219], ["Si", 0.3333, 0.1667, 0.2219], ["Si", 0.5, 0.5, 0.2219], ["Si", 0.6667, 0.8333, 0.2219], ["Si", 0.5, 1.0, 0.2219], ["Si", 0.6667, 0.3333, 0.2219], ["Si", 0.8333, 0.6667, 0.2219], ["Si", 0.8333, 0.1667, 0.2219], ["C", 0.1667, 0.6667, 0.2358], ["C", 0.3333, 0.0, 0.2358], ["C", 0.1667, 0.1667, 0.2358], ["C", 0.3333, 0.5, 0.2358], ["C", 0.5, 0.8333, 0.2358], ["C", 0.5, 0.3333, 0.2358], ["C", 0.6667, 0.6667, 0.2358], ["C", 0.8333, 0.0, 0.2358], ["C", 0.6667, 0.1667, 0.2358], ["C", 0.8333, 0.5, 0.2358], ["C", 0.0, 0.8333, 0.2358], ["C", 0.0, 0.3333, 0.2358], ["H", 0.1667, 0.6667, 0.2594], ["H", 0.3333, 0.0, 0.2594], ["H", 0.1667, 0.1667, 0.2594], ["H", 0.3333, 0.5, 0.2594], ["H", 0.5, 0.8333, 0.2594], ["H", 0.5, 0.3333, 0.2594], ["H", 0.6667, 0.6667, 0.2594], ["H", 0.8333, 0.0, 0.2594], ["H", 0.6667, 0.1667, 0.2594], ["H", 0.8333, 0.5, 0.2594], ["H", 0.0, 0.8333, 0.2594], ["H", 0.0, 0.3333, 0.2594], ["O", 0.1495, 0.8126, 0.6396], ["O", 0.5197, 0.5358, 0.733], ["O", 0.2572, 0.7804, 0.916], ["O", 0.1644, 0.678, 0.6936], ["O", 0.0014, 0.4862, 0.9645], ["O", 0.408, 0.2342, 0.7368], ["Be", 0.2269, 0.5869, 0.8289], ["O", 0.5223, 0.3332, 0.8403], ["O", 0.5628, 0.9704, 0.9077], ["O", 0.0135, 0.0051, 0.9648], ["Be", 0.1419, 0.797, 0.935], ["O", 0.4512, 0.6701, 0.9109], ["Ta", 0.5565, 0.5172, 0.8318], ["O", 0.1603, 0.4472, 0.8099], ["O", 0.1905, 0.1901, 0.6993], ["Be", 0.6405, 0.2959, 0.7659], ["Be", 0.8153, 0.109, 0.6715], ["O", 0.4929, 0.0122, 0.6404], ["Be", 0.0687, 0.1473, 0.9508], ["Ta", 0.0057, 0.9474, 0.7751], ["Ta", 0.6453, 0.1488, 0.889], ["O", 0.3446, 0.5168, 0.6889], ["O", 0.983, 0.6546, 0.8552], ["O", 0.8592, 0.4731, 0.6852], ["O", 0.0741, 0.7721, 0.7752], ["O", 0.0158, 0.5216, 0.639], ["O", 0.1699, 0.3274, 0.6399], ["O", 0.7428, 0.1661, 0.6935], ["O", 0.0544, 0.9923, 0.8706], ["Be", 0.2438, 0.144, 0.7255], ["O", 0.0085, 0.7425, 0.9155], ["O", 0.1907, 0.869, 0.9649], ["O", 0.4964, 0.5242, 0.6389], ["O", 0.3999, 0.3805, 0.9087], ["O", 0.6434, 0.2328, 0.7958], ["O", 0.4702, 0.1154, 0.6916], ["Ta", 0.4742, 0.813, 0.9372], ["Be", 0.1186, 0.98, 0.8408], ["Be", 0.9157, 0.7407, 0.8379], ["O", 0.753, 0.6412, 0.834], ["O", 0.3519, 0.1624, 0.964], ["O", 0.8389, 0.9898, 0.6899], ["Be", 0.4405, 0.1058, 0.6565], ["O", 0.4711, 0.9836, 0.9639], ["Ta", 0.0581, 0.2987, 0.7837], ["O", 0.7123, 0.5407, 0.9169], ["O", 0.4796, 0.5366, 0.7965], ["O", 0.2227, 0.6405, 0.7511], ["Be", 0.3425, 0.015, 0.9606], ["Ta", 0.4587, 0.1437, 0.8208], ["O", 0.1817, 0.0331, 0.7519], ["Be", 0.2545, 0.7207, 0.7214], ["Ta", 0.5398, 0.9901, 0.7093], ["Ta", 0.0999, 0.6519, 0.8888], ["O", 0.8156, 0.3385, 0.8494], ["O", 0.9664, 0.7887, 0.6888], ["Be", 0.8579, 0.6587, 0.9316], ["O", 0.0574, 0.1255, 0.7966], ["Be", 0.89, 0.4994, 0.8405], ["O", 0.5577, 0.0936, 0.8502], ["O", 0.661, 0.6828, 0.6864], ["Be", 0.5285, 0.2591, 0.7111], ["Ta", 0.3216, 0.4845, 0.892], ["O", 0.6607, 0.2569, 0.7342], ["Be", 0.3411, 0.1156, 0.7664], ["Ta", 0.2623, 0.796, 0.7756], ["Ta", 0.8585, 0.594, 0.7724], ["Ta", 0.1818, 0.3376, 0.6805], ["Ta", 0.8605, 0.3457, 0.7164], ["O", 0.9489, 0.3118, 0.7511], ["O", 0.8472, 0.1091, 0.8623], ["O", 0.0003, 0.8772, 0.8193], ["O", 0.2323, 0.3498, 0.7584], ["O", 0.8502, 0.6752, 0.9641], ["O", 0.5951, 0.4044, 0.6934], ["O", 0.5022, 0.4821, 0.9635], ["O", 0.3506, 0.6733, 0.638], ["O", 0.2838, 0.7293, 0.8112], ["O", 0.8493, 0.1919, 0.9643], ["Be", 0.7022, 0.4108, 0.6696], ["O", 0.8427, 0.6716, 0.6404], ["O", 0.9037, 0.5278, 0.7395], ["O", 0.3344, 0.6818, 0.9646], ["O", 0.9204, 0.0032, 0.7471], ["O", 0.2113, 0.5912, 0.8643], ["O", 0.0222, 0.3408, 0.695], ["O", 0.8439, 0.154, 0.6404], ["O", 0.6565, 0.3396, 0.9637], ["O", 0.5503, 0.2308, 0.9071], ["O", 0.9767, 0.4874, 0.9069], ["O", 0.669, 0.8184, 0.6397], ["Ta", 0.429, 0.41, 0.7628], ["O", 0.1302, 0.3016, 0.9649], ["Be", 0.8581, 0.223, 0.841], ["O", 0.3457, 0.1581, 0.6411], ["Ta", 0.4875, 0.6676, 0.6631], ["O", 0.883, 0.2343, 0.808], ["O", 0.8311, 0.7541, 0.7706], ["O", 0.0142, 0.1621, 0.9201], ["O", 0.6563, 0.4506, 0.7703], ["O", 0.3897, 0.2408, 0.7904], ["Ta", 0.9814, 0.3429, 0.9368], ["Be", 0.5989, 0.5394, 0.7046], ["Be", 0.8062, 0.988, 0.7249], ["O", 0.819, 0.2367, 0.9102], ["O", 0.4562, 0.5643, 0.8577], ["O", 0.5029, 0.8341, 0.6862], ["O", 0.1758, 0.4481, 0.9189], ["O", 0.3827, 0.0092, 0.7839], ["O", 0.2779, 0.0394, 0.8375], ["Be", 0.7947, 0.3178, 0.8098], ["O", 0.1739, 0.3097, 0.8677], ["O", 0.3642, 0.8837, 0.7329], ["Ta", 0.0187, 0.1375, 0.8797], ["O", 0.6295, 0.8372, 0.962], ["Ta", 0.03, 0.664, 0.6668], ["Ta", 0.8473, 0.8359, 0.6674], ["Ta", 0.5578, 0.3881, 0.9339], ["O", 0.8865, 0.4971, 0.8058], ["O", 0.6659, 0.9785, 0.7356], ["O", 0.6666, 0.3381, 0.6404], ["O", 0.9756, 0.9707, 0.6394]]}, "definitions": "The barrier for holes is the channel's valence edge less the insulator's, and that for electrons is the insulator's conduction edge less the channel's. By our own rule, the glass's valence edge passes over one filled level for every 20 anions, which in oxides usually puts it 0.2 to 0.7 eV under the highest, and with nitrogen can put it further. Its conduction edge passes over up to as many empty levels that are spread over fewer than ten atoms.", "run_times": ["r²SCAN and HSE06 on the channel's crystal (8 atoms): 8 s on 16 vCPUs (Intel Xeon).", "melt, quench and vibrations of the glass with PET-MAD, 6 runs (110 atoms): 1,181 to 3,179 s each on 4 vCPUs (AMD EPYC, Intel Xeon).", "r²SCAN relaxation of the glass in the DFT code, 6 runs (110 atoms): 138 to 606 s each on 16 vCPUs (AMD EPYC, Intel Xeon).", "levels of the glass in the DFT code, once with HSE06 and twice with dielectric-dependent PBE0, 6 runs (110 atoms): 315 to 373 s each on 16 vCPUs (AMD EPYC, Intel Xeon).", "melt and quench of the insulator on the channel with PET-MAD, 10 runs (290 atoms): 1,152 to 1,842 s each on 16 vCPUs (AMD EPYC, Intel Xeon).", "r²SCAN relaxation of the stack in the DFT code, 10 runs (386 atoms): 238 to 728 s each on 16 vCPUs (Intel Xeon)."]}